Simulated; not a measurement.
{"formula": "InMo4S8", "space_group": "F-43m", "property": "piezoelectric response", "method": {"name": "r²SCAN, from the Berry phases and stresses of strained cells, the Born charges and the vibrations at Γ, at 0 K", "program": "dft", "known_error": "In our tests of r²SCAN on three crystals like wurtzite, d₃₃ was 2 to 20% from the measured one, and a soft crystal's coefficients, or those whose electrons' and atoms' parts largely cancel, can be much further off; none of those tests was on a magnet."}, "notes": ["The coefficients are the independent ones of one domain, in Voigt's notation, with x along a and y in the plane of a and b. e is for a held strain, and d for a free crystal. Both change sign in the inverted crystal.", "The remaining notes are on the crystal's structure and ground state.", "r²SCAN can choose the wrong magnetic order, or give one to a crystal that really has none."], "caution": "The crystal's structure or ground state is in some doubt; see the notes after the results.", "structure": {"cell": {"a": 9.938}, "sites": [["In", "4a", 0, 0, 0], ["Mo", "16e", 0.3988, 0.3988, 0.3988], ["S", "16e", 0.1407, 0.1407, 0.1407], ["S", "16e", 0.6313, 0.6313, 0.6313]], "relaxed_in": "r²SCAN", "starting_structure": "a guess, made by putting other elements into a known structure and scaling its cell"}, "values": {"largest_longitudinal_e_C_per_m2": null, "largest_longitudinal_d_pC_per_N": null, "largest_shear_d_pC_per_N": null, "size_of_hydrostatic_d_pC_per_N": null, "largest_longitudinal_g_mV_m_per_N": null, "largest_thickness_coupling_k2_percent": null, "largest_shear_thickness_coupling_k2_percent": null, "largest_clamped_film_e31f_C_per_m2": null, "largest_harvesting_figure_GPa": null, "e_C_per_m2": null, "d_pC_per_N": null}, "ground_state": {"method": "r²SCAN", "program": "dft", "energy_above_hull_meV_per_atom": 17, "magnetic_order": "ferromagnetic", "kind_of_order_is_decided_in_this_method": false}, "notes_on_the_results": {"notes": ["No reliable coefficients were found. With the atoms free, the lowest eigenvalue of the elastic constants, which counts a shear's constant twice, is −32.3 GPa, so in this method the structure is mechanically unstable. The lowest eigenvalue belongs to a strain in the proportions ε₅ = −1, ε₆ = 1, with x along a and y in the plane of a and b. What the strained cells gave in r²SCAN follows. Those numbers are for a cell that is held in this shape, and don't count as results. Elastic constants, with the atoms free and no field: C₁₁ = 139, C₁₂ = 68.3 and C₄₄ = 29.9 GPa. Piezoelectric stress coefficient: e₁₄ = 0.09 C/m².", "The remaining notes are on the crystal's structure and ground state.", "The magnetic order is undecided, since the lowest states are too close to rank with confidence.", "A distortion to a lower symmetry strains the crystal by up to 1.0% and shifts atoms by up to 0.04 Å, which is averaged out in the structure that is given.", "In r²SCAN, a gap as narrow as this crystal's is often half the real one, or less."]}, "run_times": {"this_property": ["r²SCAN finite-difference Γ-point phonons with their ground state (13 atoms, 192 k-points, spin-polarised): 8.3 min on 16 vCPUs (AMD EPYC).", "r²SCAN single point with Berry-phase polarisation, 35 runs (13 atoms, spin-polarised): from 13 s to 67 s (both of those: 6×6×6 k-mesh) on 16 vCPUs, summing to 19 min.", "HSE06 single point (13 atoms, 45 k-points, spin-polarised): 40 s on 16 vCPUs (AMD EPYC).", "HSE06 DFPT permittivity and Born charges with their ground state (13 atoms, 45 k-points, spin-polarised): 39 min on 32 vCPUs (Intel Xeon).", "PBEsol+U single point, 5 runs (13 atoms, spin-polarised): from 7 s (3×3×3 k-mesh, light settings) to 21 s (192 k-points) on 4 vCPUs (AMD EPYC), summing to 73 s.", "PBEsol+U search for the lowest filling of the orbitals, 2 runs (13 atoms, 16 k-points, spin-polarised, light settings): 6 s to 1.9 min each on 4 vCPUs (AMD EPYC).", "PBEsol+U single point with band energies (13 atoms, 192 k-points, bands at 54 k-points, spin-polarised): 9 s on 16 vCPUs (AMD EPYC).", "PBEsol+U single point with band energies (13 atoms, 192 k-points, bands at 5 k-points, spin-polarised): 23 s on 4 vCPUs (AMD EPYC).", "PBEsol+U DFPT permittivity and Born charges with their ground state (13 atoms, 5×5×5 k-mesh, further k-points of its own for the field's response, spin-polarised): 48 s on 16 vCPUs (AMD EPYC).", "Together these used 29 vCPU-hours."]}}